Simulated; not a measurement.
{"formula": "Sr2BiGeS5", "space_group": "Cmc2_1", "property": "surface energy and work function", "of": {"face": "(0 1 0)", "termination": "S, with Bi at 0.12 Å beneath it as cut"}, "method": {"name": "r²SCAN+rVV10 on a slab", "program": "dft", "known_error": "In our r²SCAN tests, work functions were 0.2 eV too low on average and up to 0.7 (37 faces of 16 crystals), and five elements' mean surface energies within 21% of measurement; compounds' are untested."}, "notes": ["The surface stress is rough: in our test on one face of a metal, it went from 0.8 to 1.9 N/m with the mesh and the thickness.", "The cut breaks 7.8 Sr–S (3.06 to 3.52 Å) and 3.9 Bi–S (2.58 Å) bonds per nm², for the two new faces together.", "The slab is bare and stoichiometric. A learned potential (PET-OMat) chose its cut and starting positions, from which r²SCAN+rVV10 relaxed it. A reconstruction may have been missed, and no other thickness was tried.", "The values leave out spin–orbit coupling."], "values": {"surface_energy_J_per_m2": 0.65, "work_function_eV": 3.86, "tensile_surface_stress_averaged_over_directions_N_per_m": 0.8, "outer_atoms_move_out_from_slab_middle_A": {"S": -0.15}}, "structure": {"cell": {"a": 4.246, "b": 17.356, "c": 12.026}, "sites": [["Sr", "4a", 0, 0.1122, 0], ["Sr", "4a", 0, 0.1239, 0.3543], ["Bi", "4a", 0, 0.2048, 0.6512], ["Ge", "4a", 0, 0.453, 0.2536], ["S", "4a", 0, 0.0264, 0.6794], ["S", "4a", 0, 0.2884, 0.0002], ["S", "4a", 0, 0.3249, 0.3156], ["S", "4a", 0, 0.3527, 0.6762], ["S", "4a", 0, 0.4934, 0.924]], "relaxed_in": "r²SCAN+rVV10", "starting_structure": "a calculated one from the Alexandria database", "slab": {"atoms": 36, "thickness_A": 17.4, "surface_cell": {"a": 4.25, "b": 12.03, "gamma": 90.0}}}, "ground_state": {"method": "r²SCAN+rVV10", "program": "dft", "energy_above_hull_meV_per_atom": 36, "magnetic_order": "none"}, "notes_on_the_results": {"notes": ["Another cut of this face gives 0.62 J/m².", "The remaining notes are on the crystal's structure and ground state.", "Spin–orbit coupling takes the ground state's density of states at the Fermi level from 0.04 to 0.12 per eV per atom."]}, "run_times": {"this_property": ["The learned potential PET-OMat, first guess at the structure, which DFT may not use (18 atoms): 17 s on 4 vCPUs (AMD EPYC).", "The learned potential PET-OMat, screening and relaxations of candidate slabs, 3 runs (at most 112 atoms): from 89 s (1 face) to 6.3 min (14 faces) on 16 vCPUs (AMD EPYC), summing to 9.3 min.", "r²SCAN+rVV10 relaxation in a fixed cell, 5 runs (cell with vacuum): from 34 s (36 atoms, 27 k-points, 5 steps) to 2.7 min (72 atoms, 12 k-points, 8 steps) on 16 vCPUs (AMD EPYC), summing to 8.0 min.", "r²SCAN+rVV10 single point, 8 runs: from 37 s (18 atoms, 520 k-points) to 3.0 min (72 atoms, 24 k-points, cell with vacuum) on 16 vCPUs, summing to 13 min.", "r²SCAN+rVV10 single point with band energies (72 atoms, 24 k-points, bands at 14 k-points, cell with vacuum): 4.4 min on 16 vCPUs (AMD EPYC).", "Together these used 9.2 vCPU-hours.", "These runs were for 5 cuts of its faces together."]}}